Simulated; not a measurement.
{"formula": "Y3IrAu2Zn3", "space_group": "P-62m", "property": "plasma frequency and Fermi velocity", "method": {"name": "r²SCAN", "program": "The DFT code and BoltzTraP2 26.3.1", "known_error": "In our tests on 28 metals, its plasma frequencies missed the measured ones by 13% in the median and were mostly too high, most of all in the magnets Fe and FeSn, at 1.7 and 2.6 times the measured."}, "notes": ["BoltzTraP2 interpolated the bands from 629 irreducible k-points. The sums over the Fermi surface are at 300 K, without spin–orbit coupling. The plasma frequency is Drude's, unscreened. All electrons are taken to have one mean free path λ, which isn't calculated. Correlations that make electrons heavier are left out."], "values": {"plasma_frequency_eV": 3.8, "rms_fermi_velocity_1e5_m_per_s": 3.78, "resistivity_times_mean_free_path_1e-16_ohm_m2": 14.1, "lowest_plasma_frequency_eV": 3.12, "highest_plasma_frequency_eV": 4.89, "resistivity_times_mean_free_path_along_best_axis_1e-16_ohm_m2": 8.96, "resistivity_times_mean_free_path_along_worst_axis_1e-16_ohm_m2": 19.9}, "structure": {"cell": {"a": 7.19, "c": 4.061}, "sites": [["Y", "3f", 0.3971, 0, 0], ["Ir", "1a", 0, 0, 0], ["Au", "2d", "1/3", "2/3", 0.5], ["Zn", "3g", 0.7675, 0, 0.5]], "relaxed_in": "r²SCAN", "starting_structure": "a calculated one from the Open Quantum Materials Database"}, "ground_state": {"method": "r²SCAN", "program": "dft", "energy_above_hull_meV_per_atom": 22, "magnetic_order": "none"}, "notes_on_the_results": {"notes": ["The plasma frequency is 3.12 eV in the ab plane and 4.89 along c, with a root mean square of 3.80. On their own k-mesh, these sums have 0.78 states per eV and atom at the Fermi level.", "The resistivity times λ is 19.9 × 10⁻¹⁶ Ω m² in the ab plane and 8.96 along c, with a harmonic mean of 14.1."]}, "run_times": {"this_property": ["r²SCAN single point with band energies, 2 runs (9 atoms, 360 k-points): 25 s (bands at 56 k-points) and 34 s (bands at 108 k-points) on 4 vCPUs (AMD EPYC).", "r²SCAN single point with band energies, 5 runs (9 atoms, 360 k-points): from 16 s (bands at 252 k-points) to 29 s (bands at 629 k-points) on 16 vCPUs (AMD EPYC), summing to 1.8 min.", "BoltzTraP2, band interpolation and Boltzmann transport, 4 runs (9 atoms): from 5 s (5 bands, 56 irreducible k-points) to 10 s (6 bands, 629 irreducible k-points) on 4 vCPUs (AMD EPYC), summing to 29 s.", "Together these used 34 vCPU-minutes."]}}